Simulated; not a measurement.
{"formula": "MoZn3", "space_group": "P6_3/mmc", "property": "optical response and colour of a metal", "method": {"name": "r²SCAN", "program": "dft", "known_error": "In our tests on 21 metals, its reflectance near 633 nm missed the measured one by 4 percentage points in the median, but by 19 to 28 in copper, TiN and AuAl₂, and in an earlier test by 38 in VN."}, "notes": ["The spectrum is that of independent particles, without local fields or spin–orbit coupling. The free electrons' damping isn't calculated, but taken as 0.1 eV. The transitions between bands are smeared by 0.1 eV, and their lifetimes, which would smooth peaks and dips, are left out.", "A reflectance is a flat surface's at normal incidence, and the colour is that of its mirror reflection in daylight. They and ε are means over polarisations. The film is free-standing and has that mean ε, and the sunlight is AM1.5G. The sphere is far smaller than the wavelength, and a value for a range is a mean over photon energy.", "The lowest plasmon is taken as the first energy at which ε₁ rises through zero with an ε₂ under 2, or under 5 if that zero is sharp. The strongest peak of energy loss can lie far higher. Over 8 eV ε₁ often grazes zero, so the plasmon can be many eV wide, and another zero could have counted. Its energy hasn't been tested against measurement."], "values": {"unscreened_plasma_energy_of_free_electrons_eV": 1.93, "least_unscreened_plasma_energy_over_polarisations_eV": 1.6, "polarisation_of_plasmon_and_onset": "along c", "lowest_plasmon_eV": 16.13, "interband_onset_eV": null, "reflectance_percent": {"450 nm": 47, "550 nm": 47, "633 nm": 48, "650 nm": 47}, "permittivity_at_633_nm": {"ε1": 11, "ε2": 19}, "interband_ε2": {"0.5 eV": 20, "0.75 eV": 26, "1 eV": 32, "1.25 eV": 24, "1.5 eV": 18, "2 eV": 20, "3 eV": 16, "5 eV": 16}, "colour_CIELAB": {"L*": 75, "a*": 1, "b*": 1, "C*": 2}, "sunlight_absorbed_by_an_opaque_piece_percent": 50, "daylight_through_a_10_nm_film_percent": 24, "width_of_hyperbolic_range_eV": 0.0, "absorption_of_a_small_sphere_in_water_um2_per_um3": {"400 to 700 nm": 11, "700 to 1350 nm": 4.8}, "mean_interband_ε2_from_800_to_2500_nm": 25}, "structure": {"cell": {"a": 5.393, "c": 8.918}, "sites": [["Mo", "2a", 0, 0, 0], ["Mo", "2c", "1/3", "2/3", 0.25], ["Zn", "6g", 0.5, 0, 0], ["Zn", "6h", 0.8336, 0.6672, 0.25]], "relaxed_in": "r²SCAN", "starting_structure": "a calculated one from the Alexandria database"}, "ground_state": {"method": "r²SCAN", "program": "dft", "energy_above_hull_meV_per_atom": 60, "magnetic_order": "none"}, "notes_on_the_results": {"notes": ["The free electrons' plasma energy is 1.93 eV (1.6 across c and 2.5 along c). The plasmon is given for light polarised along c, where the crystal conducts best. That polarisation's ε₁ first rises through zero at 0.35 eV, but with an ε₂ of 58 that is too damped to count as a plasmon. The lowest zero that is sharp, or has little loss, is the plasmon at 16.13 eV.", "Up to 8 eV, the mean ε₂ of the transitions between bands has local peaks of 36 at 1.1 eV, 17 at 5.1 eV and 18 at 6.4 eV. For light polarised along c, the ε₂ of the transitions between bands is already over 1 at 0.3 eV, the lowest energy that is looked at, so no onset is given. A clear window, in which it stays under 1 just above the plasmon, is looked for only where the plasmon lies under 5 eV.", "At 633 nm, depending on the polarisation, it reflects 49% across c and 45% along c, a contrast of 4 points.", "Between 0.5 and 5 eV, a small sphere of it in water absorbs with its most prominent peak at 4.12 eV, where its cross-section for each volume is 30 μm² per μm³ and ε is 3.1 + 9.4i for the polarisation that absorbs most. The sphere's plasmon needs ε₁ near −3.5 and a small ε₂.", "From 5.57 eV to 5.83 eV, ε₁ is negative for one polarisation and positive for another, and that is the widest of several such stretches. But to count as hyperbolic it has to be larger in size than ε₂ in both, and no such range is 0.05 eV wide. Within that stretch it comes nearest at 5.75 eV, where ε is 0.93 + 9.1i across c and −0.97 + 10i along c.", "The remaining notes are on the crystal's structure and ground state.", "The crystal lies 60 meV per atom above another structure of this formula, one from OQMD in space group Pm-3m."]}, "run_times": {"this_property": ["r²SCAN single point with independent-particle optics (16 atoms, 320 k-points, 191 bands, k·p interpolation between the k-points): 3.5 min on 4 vCPUs (Intel Xeon)."]}}